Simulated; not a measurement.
{"formula": "Li4BeBr6", "space_group": "Cc", "property": "spin–orbit splittings at the band edges", "method": {"name": "r²SCAN with spin–orbit coupling", "program": "dft", "known_error": "In our tests on 11 semiconductors with no atom heavier than tellurium, r²SCAN's split-off energies were typically 5% under the measured ones (in Carrier and Wei, arXiv:cond-mat/0403409), while its gaps are usually too narrow, and its spin splittings have had only one test against measurement (Sakano et al., arXiv:1205.3005)."}, "notes": ["The bands, and so the gap, were made self-consistent with spin–orbit coupling, with no atom moved.", "The remaining notes are on the crystal's structure and ground state.", "The gap of a halide in r²SCAN+rVV10 is typically 25 to 35% too narrow, by our tests."], "values": {"r²SCAN_gap_without_the_coupling_eV": 5.57, "r²SCAN_gap_with_the_coupling_eV": 5.47, "valence_top_at": "Γ", "conduction_bottom_at": "Γ", "valence_spin_splitting_meV": 0, "valence_spin_splitting_coefficient_α_eV_Å": "under 0.05", "conduction_spin_splitting_meV": 0, "conduction_spin_splitting_coefficient_α_eV_Å": "under 0.05"}, "structure": {"cell": {"a": 12.526, "b": 7.189, "c": 12.523, "beta": 110.11}, "sites": [["Li", "4a", 0, 0.0732, 0], ["Li", "4a", 0.1393, 0.2861, 0.3452], ["Li", "4a", 0.3269, 0.3899, 0.6952], ["Li", "4a", 0.35, 0.1069, 0.0075], ["Be", "4a", 0.0761, 0.2331, 0.7588], ["Br", "4a", 0.1271, 0.4784, 0.6863], ["Br", "4a", 0.14, 0.015, 0.2035], ["Br", "4a", 0.1465, 0.2548, 0.9427], ["Br", "4a", 0.3278, 0.2459, 0.5098], ["Br", "4a", 0.392, 0.2679, 0.2023], ["Br", "4a", 0.4542, 0.2685, 0.8878]], "relaxed_in": "r²SCAN+rVV10", "starting_structure": "a calculated one from the Alexandria database"}, "ground_state": {"method": "r²SCAN+rVV10", "program": "dft", "energy_above_hull_meV_per_atom": 16, "magnetic_order": "none"}, "notes_on_the_results": {"notes": ["Without the coupling, neither edge is a threefold level that lies clear of the other bands, so no split-off energy is given.", "Spins at the valence edge: the band's two branches lie within 1 meV of each other. Near Γ they have no splitting that is linear in k, or one with a coefficient under 0.05 eV Å. The fit gives about 0.046, which is too small to be resolved here.", "Spins at the conduction edge: the band's two branches lie within 1 meV of each other. Near Γ they have no splitting that is linear in k, or one with a coefficient under 0.05 eV Å."]}, "run_times": {"this_property": ["r²SCAN single point (22 atoms, 24 k-points): 23 s on 4 vCPUs (Intel Xeon).", "r²SCAN single point (22 atoms, 81 k-points): 15 s on 16 vCPUs (Intel Xeon).", "r²SCAN single point with band energies (22 atoms, 24 k-points, bands at 54 k-points): 8 s on 16 vCPUs (AMD EPYC).", "r²SCAN single point with band energies (22 atoms, 24 k-points, bands at 5 k-points): 29 s on 4 vCPUs (Intel Xeon).", "r²SCAN+SOC single point with band energies (22 atoms, 24 k-points, with a search for the band edges over many further k-points): 44 s on 16 vCPUs (AMD EPYC).", "Together these used 21 vCPU-minutes."]}}